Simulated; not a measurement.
{"formula": "Ba3CdTa2O9", "space_group": "P-3m1", "property": "orbital make-up of the electronic states", "method": {"name": "r²SCAN, with Löwdin's projections of the states", "program": "our DFT code", "known_error": "In our tests on 61 crystals, our DFT code and VASP agreed within 0.05 eV on a centre and 1 point on a share nine times in ten, but another choice of orbitals often changes a share by 10 to 60% of itself, and typically moves a centre by 0.1 eV, or by 0.3 for an early metal's d and 0.7 for a metal's p."}, "notes": ["Our DFT code projects the states on free atoms' orbitals, made orthogonal by Löwdin's method, and our own script averages over energy, so counts and shares are approximate.", "A shell's centre is the mean energy of the middle 80% of its filled states, over all its element's atoms, and its marks are the means around their 10% and 90% points. Its count includes its share of the bonds, so a formally empty shell has one too.", "What a shell has below the lowest energy that is counted, as in the 2s bands of N, O and F, is left out, so its count can be short.", "In our tests against measurement (in arXiv:1505.05245 and arXiv:2007.11150), r²SCAN put the d states of Zn and Cd 1.6 to 3.2 eV too high.", "Energies are from the valence-band top, and states are counted down to −12 eV, or −17 for Ba 5p and Cd 4d. A shell may have gaps between its marks, so its centre is a mean and needn't be a level. Weight in a distant band can pull a mark far out, and the centre too.", "The shares of the highest filled and the lowest empty state are means over any states that are degenerate with them. Those within 0.3 eV can differ, since a flatter band nearby can outweigh that state.", "The rest of the states lies in shells that aren't named, such as most elements' outer s, or in no orbital, as between the atoms. Most metals' empty p shells aren't projected on, so their neighbours' counts and shares take in part of that weight.", "The empty d shell of Ba is projected on for the shares, and not for the counts.", "The d shell of Ba is wide enough to take in part of the neighbours' states, so its weight in the filled states can be too high.", "These states are calculated without spin–orbit coupling, which would split Ba 5p and Ta 5d.", "The remaining notes are on the crystal's structure and ground state.", "In a wide-gap oxide of Ti, V, Nb, Ta, Mo or W, the gap in r²SCAN is typically 0 to 15% below the measured edge of absorption, by our tests.", "With spin–orbit coupling a gap in r²SCAN is usually too narrow, so it needn't be nearer the real one than the gap without."], "structure": {"cell": {"a": 5.885, "c": 7.273}, "sites": [["Ba", "1a", 0, 0, 0], ["Ba", "2d", "1/3", "2/3", 0.3369], ["Cd", "1b", 0, 0, 0.5], ["Ta", "2d", "1/3", "2/3", 0.832], ["O", "3e", 0.5, 0, 0], ["O", "6i", 0.1767, 0.8233, 0.6864]], "relaxed_in": "r²SCAN", "starting_structure": "a calculated one from the Materials Project"}, "values": {"filled_shells": {"Ba 5p": {"electrons_per_atom": 5.9, "centre_eV": -10.58, "lower_mark_eV": -10.9, "upper_mark_eV": -9.6}, "Cd 4d": {"electrons_per_atom": 9.9, "centre_eV": -6.0, "lower_mark_eV": -6.3, "upper_mark_eV": -3.7}, "Ta 5d": {"electrons_per_atom": 2.4, "centre_eV": -3.21, "lower_mark_eV": -5.0, "upper_mark_eV": -2.0}, "O 2p": {"electrons_per_atom": 5.1, "centre_eV": -1.8, "lower_mark_eV": -4.2, "upper_mark_eV": -0.3}}, "shares_within_0.3_eV_of_the_valence_band_top_percent": {"O 2p": 93, "Cd 4d": 3, "Ba 5d": 1, "Ta 5d": 1, "the rest": 2}, "shares_within_0.3_eV_of_the_conduction_band_bottom_percent": {"Ta 5d": 69, "O 2p": 14, "Ba 5d": 11, "the rest": 5}, "shares_of_the_highest_filled_state_percent": {"O 2p": 90, "Cd 4d": 7, "the rest": 3}, "shares_of_the_lowest_empty_state_percent": {"Ta 5d": 66, "O 2p": 15, "Ba 5d": 10, "the rest": 8}}, "ground_state": {"method": "r²SCAN", "program": "our DFT code", "energy_above_hull_meV_per_atom": 0, "magnetic_order": "none"}, "notes_on_the_results": {"notes": ["The highest energy at which Ba 5p holds most of the states is −10.18 eV, and the next band begins 3.80 eV above that."]}, "run_times": {"this_property": ["Our DFT code, r²SCAN single point with density of states, 2 runs (15 atoms, 100 k-points, 968-point k-mesh for the density of states): 14 to 16 s each on 16 vCPUs (AMD EPYC).", "Of these, the runs added for the analysis of the shells (methods run: r²SCAN) used 4.3 vCPU-minutes.", "Of these, the runs added for the analysis of the band edges (methods run: r²SCAN) used 3.7 vCPU-minutes.", "A calculation may also rest on runs that weren't added for it."]}}